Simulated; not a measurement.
{"formula": "Ta3Sn", "space_group": "Pm-3n", "property": "lattice thermal conductivity", "of": {"temperature_K": 600}, "method": {"name": "the phonons' Boltzmann equation with three-phonon, four-phonon and isotope scattering but none by electrons, and wave-like tunnelling between branches, on forces from r²SCAN", "program": "The DFT code, phono3py 4.13 and FourPhonon 1.3, with our own scripts for the force constants", "known_error": "In our test on six metals, against the lattice's part in published calculations that have the electrons' scattering, three came within 15% and three were about 2 to 4 times too high, and four carbides and nitrides that we checked for their high values were 4 to 9 times too high."}, "notes": ["The conductivity is a mean over directions, for the perfect lattice as it is at 0 K, whether or not that survives to this temperature.", "The force constants were fitted to the forces in 62 randomly displaced supercells, without the long-range forces of Born charges, which need a gap.", "In r²SCAN the crystal has no gap, or one of under 0.1 eV. Heat that electrons carry, which is most of a good metal's, is left out, and so is their scattering of phonons. In our test, InAs, InSb and black phosphorus, whose calculated gaps are under 0.1 eV, came within 13% of their measured conductivities. Cu, TiC and θ-TaN came within 15% of the lattice's part in published calculations that have that scattering, but W was 4 times as high. Al was about 2 to 3.5 times as high as published even without it.", "The strongest bonds set the cubic forces' share, which says little of a loosely held atom.", "The carriers' medians are weighted by the heat that each mode carries, and that of the free path needn't be the product of the other two. These medians follow whichever modes still carry the heat, so more scattering can raise them.", "Branches are counted from the lowest at each wavevector.", "The phonons' mesh has 1,331 wavevectors, and a listed mode's share of the heat is that of all its equivalent wavevectors together. The modes nearest Γ also stand for the longer waves that the mesh misses, so their shares, and those of the lowest frequencies, depend on the mesh. The four-phonon rates are sampled at random, so the lifetime and share of a mode that is scattered mostly that way can be far off.", "Tunnelling between branches is in the conductivity, and is left out of the shares of the heat and of the medians. Tunnelling isn't calculated again for any figure in grains, with one isotope or without four-phonon scattering.", "The grains' walls are taken to scatter every phonon.", "The heat capacity and the diffusivity too are the vibrations' alone.", "The supercells' electrons are smeared by 0.2 eV, which weakens any anomaly that comes from the Fermi surface.", "Wavevectors q are in the reciprocal axes of the conventional cell.", "The values leave out spin–orbit coupling."], "values": {"conductivity_W_per_m_K": 3.3, "isotopically_pure_conductivity_W_per_m_K": 3.3, "conductivity_in_100_nm_grains_W_per_m_K": 2.9, "lattice_thermal_diffusivity_mm2_per_s": 1.5, "isochoric_heat_capacity_MJ_per_m3_K": 2.21, "heat_carriers": {"median_free_path_nm": 5.8, "median_speed_km_per_s": 2.0, "median_lifetime_ps": 2.7, "percent_of_heat_capacity_that_carries_half_the_heat": 5.7}, "frequency_below_which_heat_is_carried_cm-1": {"50%": 66, "90%": 142}, "percent_of_heat_by_frequency_cm-1": {"0 to 40": 29, "40 to 60": 17, "60 to 80": 15, "80 to 100": 13, "100 to 120": 10, "120 to 140": 5, "140 to 160": 6, "over 160": 4}, "percent_of_heat_by_branch": {"1": 17, "2": 18, "3": 22, "4": 8, "5": 6, "6": 3, "7 to 24": 27}, "modes_that_carry_the_most_heat": [{"branch": 3, "at": "q = (1/11, 0, 0)", "equivalent_wavevectors": 6, "frequency_cm-1": 27, "speed_km_per_s": 4.7, "lifetime_ps": 22, "percent_of_heat": 3.7}, {"branch": 3, "at": "q = (1/11, 1/11, 0)", "equivalent_wavevectors": 12, "frequency_cm-1": 33, "speed_km_per_s": 3.9, "lifetime_ps": 18, "percent_of_heat": 3.5}, {"branch": 2, "at": "q = (2/11, 1/11, 0)", "equivalent_wavevectors": 24, "frequency_cm-1": 29, "speed_km_per_s": 3.2, "lifetime_ps": 12, "percent_of_heat": 2.4}, {"branch": 3, "at": "q = (2/11, 1/11, 0)", "equivalent_wavevectors": 24, "frequency_cm-1": 54, "speed_km_per_s": 3.9, "lifetime_ps": 5.2, "percent_of_heat": 1.6}, {"branch": 2, "at": "q = (1/11, 1/11, 0)", "equivalent_wavevectors": 12, "frequency_cm-1": 22, "speed_km_per_s": 2.7, "lifetime_ps": 17, "percent_of_heat": 1.6}, {"branch": 2, "at": "q = (2/11, 1/11, 1/11)", "equivalent_wavevectors": 24, "frequency_cm-1": 32, "speed_km_per_s": 2.6, "lifetime_ps": 11, "percent_of_heat": 1.5}, {"branch": 1, "at": "q = (3/11, 2/11, 1/11)", "equivalent_wavevectors": 48, "frequency_cm-1": 39, "speed_km_per_s": 2.4, "lifetime_ps": 6.2, "percent_of_heat": 1.3}, {"branch": 3, "at": "q = (1/11, 1/11, 1/11)", "equivalent_wavevectors": 8, "frequency_cm-1": 38, "speed_km_per_s": 3.5, "lifetime_ps": 14, "percent_of_heat": 1.3}], "heat_capacity_weighted_anharmonic_linewidth_percent_of_frequency": 2.5, "cubic_forces_at_classical_thermal_displacements_percent_of_harmonic": 19, "four_phonon_percent_of_heat_carrying_phonons_scattering": 20, "tunnelling_percent_of_conductivity": 9}, "structure": {"cell": {"a": 5.293}, "sites": [["Ta", "6c", 0.25, 0, 0.5], ["Sn", "2a", 0, 0, 0]], "relaxed_in": "r²SCAN", "starting_structure": "a measured one from the Crystallography Open Database"}, "ground_state": {"method": "r²SCAN", "program": "dft", "energy_above_hull_meV_per_atom": 0, "magnetic_order": "none"}, "notes_on_the_results": {"notes": ["The conductivity would be 25% higher without four-phonon scattering, and 3% lower in the relaxation-time approximation.", "Our own correction for the longest sound waves, which phono3py's mesh samples poorly, gives 5% of the conductivity.", "A separate calculation of its harmonic spectrum, by frozen waves, found no imaginary mode at its own wavevectors."]}, "run_times": {"this_property": ["Drawing of randomly displaced supercells: 1 s on 4 vCPUs (Intel Xeon).", "r²SCAN single point, 66 runs: from 9 s (24 atoms, 40 k-points) to 84 s (40 atoms, 60 k-points) on 16 vCPUs, summing to 32 min.", "phono3py and FourPhonon, phonon Boltzmann transport with three-phonon scattering and randomly sampled four-phonon processes, after a fit of force constants to given forces (8 atoms, 1,331 three-phonon q-points): 67 s on 16 vCPUs (Intel Xeon).", "Together these used 8.9 vCPU-hours."]}}